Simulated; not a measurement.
{"formula": "NbB", "space_group": "Cmcm", "property": "sound speeds, the Debye temperature, and rough estimates of the thermal conductivity", "method": {"name": "Christoffel's equation for sound, starting from the crystal as relaxed in BEEF-vdW", "program": "VASP 6.6.1", "run_in": "BEEF-vdW", "by_quantity": ["Debye temperature, longitudinal speed of sound, transverse speed of sound: BEEF-vdW, from the elastic constants"], "in_general": "The elastic constants, from strained cells in the ground state's own method, give the speeds and the Debye temperature. Cahill's model gives the conductivity of a glass, and Slack's formula a rough one for the crystal, with no scattering calculated and the anharmonicity guessed from Poisson's ratio. In our test on 51 measured crystals, with r²SCAN's elastic constants, Slack's was typically off by a factor of 2.6, either way. The ground state's own program gives the stresses. Our own scripts fit the elastic constants to them, and apply the published formulas."}, "structure": {"cell": {"a": 3.306, "b": 8.758, "c": 3.171}, "sites": [["Nb", "4c", 0, 0.1453, 0.25], ["B", "4c", 0, 0.4415, 0.25]], "relaxed_in": "BEEF-vdW", "starting_structure": "a measured one from the Crystallography Open Database"}, "values": {"longitudinal_sound_speed_of_a_polycrystal_in_km/s": 8.45, "shear_sound_speed_of_a_polycrystal_in_km/s": 5.2, "Debye_mean_of_the_sound_speeds_in_km/s": 5.73, "highest_sound_speed_in_any_direction_in_km/s": 8.83, "lowest_sound_speed_in_any_direction_in_km/s": 4.75, "acoustic_impedance_of_a_polycrystal_in_MRayl": 63.4, "Debye_temperature_from_the_elastic_constants_in_K": 756, "least_lattice_thermal_conductivity_at_300_K_by_Cahill's_model_in_W/(m_K)": 1.49, "lattice_thermal_conductivity_at_300_K_by_Slack's_formula_in_W/(m_K)": null}, "notes_on_the_results": {"notes": ["Sound, from the elastic constants by VASP's BEEF-vdW: in a polycrystal 8.45 km/s lengthwise and 5.20 in shear, from a bulk modulus of 264 GPa, a shear modulus of 203 GPa and a density of 7.50 g/cm³. Its acoustic impedance is 63.4 MRayl.", "The three waves' speeds in km/s are 8.00, 5.75 and 5.35 along a; 8.34, 5.35 and 5.07 along b; 8.40, 5.75 and 5.07 along c. Over all directions they range from 4.75 to 8.83.", "Debye temperature: 756 K, from a mean speed of 5.73 km/s, which is over the single crystal's directions and weights the slowest waves most.", "Cahill's model gives 1.49 W/(m K) at 300 K for the conductivity that its lattice would have as a glass, which is roughly the least that it could have.", "In BEEF-vdW it is a metal, whose electrons carry and scatter heat, so Slack's estimate is left out."]}, "run_times": {"this_calculation": ["The learned potential PET-OMat, finite-difference Hessian to precondition DFT's relaxation, 6 runs (4 atoms): 8 to 11 s each on 4 vCPUs (AMD EPYC), summing to 61 s.", "VASP, BEEF-vdW relaxation in a fixed cell for the elastic constants, 6 runs (4 atoms, 11,132 k-points): from 14 min (2 steps) to 36 min (3 steps) on 16 vCPUs, summing to 2.9 h.", "Together these used 46 vCPU-hours."]}}